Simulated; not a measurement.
{"material": "perovskite GdScO₃, as a (110) film at −2% biaxial strain", "wanted": "its permittivity, soft modes and gap, as a capacitor's dielectric", "series": ["perovskite AScO₃, as a (110) film at −2% biaxial strain: A changes", "perovskite GdScO₃, as a (hkl) film at −2% biaxial strain: the film's plane changes", "perovskite GdScO₃, as a (110) film under biaxial strain: the strain changes"], "method": "Plane-wave PAW DFT in VASP 6.6.1 (a patched build, r10), at 0 K and without spin, in a neutral periodic cell, Gd₄Sc₄O₁₂. It has a cutoff of 600 eV, mostly the GW potentials, a correction for Pulay stress, and 16 k-points, moved a quarter of a step off Γ. The 4f shell of Gd is held in the core. The learned potential PET-MAD searched for distortions from 34 shaken starts, in 2 orientations, and PBEsol relaxed its lowest minimum. Each functional relaxed the atoms and the lattice itself, and went on downhill wherever a vibration at Γ was unstable, alone or with a strain, whose stiffness was taken from the learned potential. So only distortions with this cell's period were tried. The film is a bulk cell with no surfaces, which can stretch and shear out of its plane. Its strain is counted from the stress-free cell's lattice in the same functional, made cubic at its own volume, and is positive in tension. Force constants are by central differences: along all 57 directions in PBEsol, and along the soft and polar ones (8 in r²SCAN+rVV10 and 8 in the LDA) in the others, with PBEsol's between the rest. Optical permittivities and Born charges are by perturbation theory, which VASP doesn't have for meta-GGAs. So each permittivity that is labelled r²SCAN+rVV10 has that functional's structure and forces, but PBEsol's optical part and Born charges on that structure. For fields of 1 MV/cm, the atoms are relaxed at fixed strain under the field's forces on their zero-field Born charges, with the symmetry that the field leaves. Gaps are on a finer mesh through Γ. A hybrid's is for the r²SCAN+rVV10 structure, as PBEsol's gap there plus the hybrid's change from it on a coarse mesh. The dielectric-dependent hybrid is PBE0 with its share of exact exchange set to 1 over PBEsol's mean optical permittivity there.", "definitions": "Permittivities are relative and at fixed strain, for one domain with classical ions at 0 K, and have no part from moving walls, hopping defects or carriers. a, b and c are the conventional axes of the ideal perovskite structure, as this cell deforms them. Where it shears them, values along a, b and c are along the three perpendicular directions that lie nearest to them. A mean is a third of the trace. A numerical range is for every force constant being 0.1 eV/Å² stiffer or softer, and a permittivity is given as over a value where a direction that carries a dipole is too flat to resolve. The permittivity between two fields is the change in electric displacement over the change in field, each applied to the relaxed cell. An axis's soft mode is the lowest transverse vibration that gives at least a tenth of the ions' permittivity along it, or else the one that gives most. Where several give about a tenth, a slight change in the forces can change which that is. Even with no strain, a film's plane can split equal vibrations, and so their share. A negative frequency is an imaginary one. A polar distortion is one that allows a polarisation which the ions on their ideal sites wouldn't, and may be only a dopant's off-centring. Shifts are from the nearest ideal sites, less the anions' mean shift. Their polarisation has no part from the electrons, and includes that of the atoms that move around a dopant or vacancy, which isn't ferroelectricity. Space groups hold within 0.012 Å, and coordinations are Hoppe's effective ones. A cell's framework is the bonds of the cations on Sc's sites, up to 1.3 times each one's mean length. The cell counts as its phase while it keeps most of the ideal framework's bonds, gains few others, and keeps roughly its shape, so it may be tilted, distorted, or rebuilt around a dopant.", "known_errors": ["Against measurements, where the first method is judged by marks that were set beforehand. In these checks alone, a cell with any polar distortion counts as having a 1/ε of 0, since none of the measured crystals is ferroelectric.", "1/ε of zirconates, hafnates, scandates and like perovskites at room temperature, in r²SCAN+rVV10, PBEsol and the LDA: 22 values are off by a mean 10%, 13% and 11%, or with signs −2.5%, −8% and −2.3% (mark 20%). That passes.", "1/ε between undoped oxides or their axes, in r²SCAN+rVV10, PBEsol and the LDA: 20 changes are off by 23%, 24% and 26% of their mean size (mark 50%); the sign is right in 20, 20 and 20 of 20 (mark 80%). That passes. Scored again afterwards, with each polar cell's own permittivity: 20 changes are off by 24%, 26% and 26% of their mean size; the sign is right in 20, 19 and 20 of 20.", "Anatase's soft mode under strain, with no measurement on strained rutile, in r²SCAN+rVV10, PBEsol and the LDA: 3 changes are off by 113%, 121% and 62% of their mean size (mark 50%); the sign is right in 3, 3 and 3 of 3 (mark 100%). That misses.", "The permittivity in a field has no check against measurements for such oxides.", "Undoped oxides' soft modes at room temperature, in r²SCAN+rVV10, PBEsol and the LDA: 11 values are off by a mean 17%, 27% and 15%, or with signs −14%, −27% and −9% (mark 15%). That misses.", "Lattice constants from rutile to RuO₂, IrO₂ and SnO₂, in r²SCAN+rVV10, PBEsol and the LDA: 6 changes are off by 10%, 17% and 16% of their mean size (mark 20%); the sign is right in 6, 6 and 6 of 6 (mark 100%). That passes.", "Undoped oxides' lattice constants at room temperature, in r²SCAN+rVV10, PBEsol and the LDA: 12 values are off by a mean 0.2%, 0.3% and 1.2%, or with signs −0.2%, −0.3% and −1.2% (mark 0.5%). That passes.", "Undoped oxides' optical permittivity, which for the first method is PBEsol's on its structure, in r²SCAN+rVV10, PBEsol and the LDA: 7 values are off by a mean 15%, 16% and 15%, or with signs 15%, 16% and 15% (mark 10%). That misses.", "Undoped oxides' gaps, mostly optical ones, in HSE06, the dielectric-dependent hybrid, r²SCAN+rVV10, PBEsol and the LDA: 18 values are off by a mean 8%, 6%, 29%, 42% and 40%, or with signs −2.6%, 3.0%, −29%, −42% and −40% (mark 10%); 11 changes are off by 38%, 20%, 38%, 48% and 43% of their mean size (mark 50%); the sign is right in 10, 11, 10, 9 and 10 of 11 (mark 80%). That passes.", "A ferroelectric cell's permittivity is that of one frozen domain. So a dopant or strain that makes it more polar can lower it here, and yet raise it at room temperature, by bringing the Curie point nearer. No such permittivity has a check against measurements.", "A finer k-mesh moved a soft mode's force constant by up to 0.1 eV/Å² in rutile, anatase and SrTiO₃, which is about 3% of a permittivity of 100, and 30% of one of 1,000. Equivalent axes can differ by as much. Four cases were repeated whole on finer meshes, which moved their gaps by under 1%.", "In the first 63 repeats in Quantum ESPRESSO, with other potentials, PBEsol's 1/ε differed by a median 3%. Soft crystals differed more: KTaO₃'s permittivity was about 330 here and 2,500 there, and BaO's 109 and 75.", "The learned potential slightly favours polar forms. Of the first 135 cells that were searched again from another seed, two ended lower, by 1 and 4 meV per formula unit. "], "static_permittivity_normal_to_the_film": {"r²SCAN+rVV10": 21.8, "PBEsol": 23.0, "LDA": 21.7}, "static_permittivity_along_a_b_c": {"r²SCAN+rVV10": [23.9, 23.9, 25.4], "PBEsol": [25.3, 25.3, 27.4], "LDA": [23.8, 23.8, 24.8]}, "mean_static_permittivity": {"r²SCAN+rVV10": 24.4, "PBEsol": 26.0, "LDA": 24.1}, "principal_static_permittivities": {"r²SCAN+rVV10": [21.8, 25.4, 25.9], "PBEsol": [23.0, 27.4, 27.7], "LDA": [21.7, 24.8, 25.9]}, "optical_permittivity_along_a_b_c": {"PBEsol on the r²SCAN+rVV10 structure": [4.95, 4.95, 4.67], "PBEsol": [4.95, 4.95, 4.66], "LDA": [4.97, 4.97, 4.68]}, "normal to the film": {"static_permittivity's_numerical_range": {"r²SCAN+rVV10": [21.6, 22.1], "PBEsol": [22.7, 23.3], "LDA": [21.4, 21.9]}, "permittivity_between_fields_of_±1_MV_per_cm": {"r²SCAN+rVV10": 21.8, "PBEsol": 22.9, "LDA": 21.6}, "polarisation_gained_in_each_field_uC_per_cm2": {"r²SCAN+rVV10": [1.84, 1.84], "PBEsol": [1.94, 1.94], "LDA": [1.82, 1.82]}, "energy_stored_in_each_field_J_per_cm3": {"r²SCAN+rVV10": [0.91, 0.91], "PBEsol": [0.98, 0.98], "LDA": [0.91, 0.91]}}, "soft_mode_along_a_b_c_per_cm": {"r²SCAN+rVV10": [172, 172, 131], "PBEsol": [166, 166, 125], "LDA": [173, 173, 136]}, "its_share_of_the_ions'_permittivity": {"r²SCAN+rVV10": [0.27, 0.27, 0.64], "PBEsol": [0.28, 0.28, 0.65], "LDA": [0.28, 0.28, 0.62]}, "the_cell's_lowest_and_highest_optical_vibration_per_cm": {"PBEsol": [80, 666]}, "gap_eV": {"r²SCAN+rVV10": 4.93, "PBEsol": 4.36, "LDA": 4.34, "HSE06": 6.21, "dielectric-dependent hybrid": 6.51}, "dielectric-dependent_hybrid's_share_of_exact_exchange": 0.206, "space_group": {"r²SCAN+rVV10": "Pnma", "PBEsol": "Pnma", "LDA": "Pnma"}, "a_b_c_A": {"r²SCAN+rVV10": [3.974, 3.974, 3.87], "PBEsol": [3.963, 3.963, 3.86], "LDA": [3.93, 3.93, 3.826]}, "angles_deg": {"r²SCAN+rVV10": [90.0, 90.0, 87.1], "PBEsol": [90.0, 90.0, 87.1], "LDA": [90.0, 90.0, 87.0]}, "volume_per_formula_unit_A3": {"r²SCAN+rVV10": 61.03, "PBEsol": 60.56, "LDA": 59.02}, "mean_polar_shift_of_Sc_along_a_b_c_A": {"r²SCAN+rVV10": [0.0, 0.0, 0.0], "PBEsol": [0.0, 0.0, 0.0], "LDA": [0.0, 0.0, 0.0]}, "mean_angle_at_the_anions_that_join_octahedra_deg": {"r²SCAN+rVV10": 141.1, "PBEsol": 141.0, "LDA": 141.1}, "as_a_film": {"normal_along_a_b_c": [0.71, 0.71, 0.0], "mean_stress_in_the_plane_GPa": {"r²SCAN+rVV10": -2.1, "PBEsol": -2.0, "LDA": -1.9}, "energy_over_the_stress-free_cell_meV_per_formula_unit": {"r²SCAN+rVV10": 15.9, "PBEsol": 15.5, "LDA": 13.0}}, "what_explains_them_in_r²SCAN+rVV10": {"by_element": {"Gd": {"mean_bond_A": 2.364, "shortest_bond_A": 2.24, "coordination": 6.2, "largest_shift_A": 0.37, "mean_PBEsol_born_charge_along_a_b_c_e": [4.04, 4.04, 3.54]}, "Sc": {"mean_bond_A": 2.088, "shortest_bond_A": 2.074, "coordination": 6.0, "largest_shift_A": 0.0, "mean_PBEsol_born_charge_along_a_b_c_e": [4.08, 4.08, 3.95]}, "O": {"largest_shift_A": 0.75, "mean_PBEsol_born_charge_along_a_b_c_e": [-2.71, -2.71, -2.5]}}, "framework's_bonds": {"ideal": 24, "lost": 0, "new": 0}, "valence_edge": {"over_the_mean_potential_at_the_oxygen_cores_eV": 121.63, "elements'_shares": {"O": 0.95}}, "conduction_edge": {"over_the_mean_potential_at_the_oxygen_cores_eV": 126.56, "elements'_shares": {"Sc": 0.8, "Gd": 0.12, "O": 0.09}}}, "changes": {"from": "perovskite GdScO₃, as a (110) film at 0% biaxial strain", "1000 over the static permittivity normal to the film": {"r²SCAN+rVV10": 8.7, "PBEsol": 8.0, "LDA": 7.6, "methods_agree_on_the_sign": "yes"}, "1000 over the mean static permittivity": {"r²SCAN+rVV10": 1.5, "PBEsol": 0.5, "LDA": 0.7, "methods_agree_on_the_sign": "too close to tell"}, "the permittivity between fields of ±1 MV/cm normal to the film": {"r²SCAN+rVV10": -5.1, "PBEsol": -5.3, "LDA": -4.3, "methods_agree_on_the_sign": "yes"}, "the gap, in eV": {"r²SCAN+rVV10": -0.05, "PBEsol": -0.06, "LDA": -0.06, "HSE06": -0.04, "dielectric-dependent hybrid": -0.04, "methods_agree_on_the_sign": "yes"}}, "r²SCAN+rVV10_structure": {"cell_A": [[4.074, 4.074, 0.0], [3.87, -3.87, 0.0], [0.0, 0.0, -7.74]], "fractional_positions": {"Gd": "0.9367 0.9845 0.5000; 0.0633 0.0155 0.0000; 0.4367 0.5155 0.5000; 0.5633 0.4845 0.0000", "Sc": "0.0000 0.5000 0.7500; 0.0000 0.5000 0.2500; 0.5000 0.0000 0.7500; 0.5000 0.0000 0.2500", "O": "0.0521 0.3753 0.5000; 0.9479 0.6247 0.0000; 0.3072 0.3096 0.8124; 0.5521 0.1247 0.5000; 0.3072 0.3096 0.1876; 0.4479 0.8753 0.0000; 0.1928 0.8096 0.6876; 0.1928 0.8096 0.3124; 0.8072 0.1904 0.8124; 0.6928 0.6904 0.6876; 0.8072 0.1904 0.1876; 0.6928 0.6904 0.3124"}}, "run_times": ["a search with the learned potential PET-MAD, 2 runs (20 atoms): 90 to 101 s each on 16 vCPUs (AMD EPYC).", "PBEsol relaxation in VASP, 4 runs (20 atoms): 90 to 156 s each on 16 vCPUs (AMD EPYC, Intel Xeon).", "PBEsol forces on displaced atoms in VASP, 4 runs (20 atoms): 567 to 713 s each on 16 vCPUs (AMD EPYC).", "r²SCAN+rVV10 relaxation in VASP, 2 runs (20 atoms): 442 to 675 s each on 16 vCPUs (AMD EPYC).", "PBEsol permittivity and Born charges by perturbation theory in VASP, 3 runs (20 atoms): 437 to 1,264 s each on 16 vCPUs (AMD EPYC).", "r²SCAN+rVV10 forces on displaced atoms in VASP, 4 runs (20 atoms): 644 to 1,056 s each on 16 vCPUs (AMD EPYC, Intel Xeon).", "r²SCAN+rVV10 relaxation under constant forces in VASP (20 atoms): 972 s on 16 vCPUs (AMD EPYC).", "r²SCAN+rVV10 levels on a fine mesh in VASP (20 atoms): 289 s on 16 vCPUs (AMD EPYC).", "PBEsol relaxation under constant forces in VASP (20 atoms): 135 s on 16 vCPUs (AMD EPYC).", "PBEsol levels on a fine mesh in VASP, 3 runs (20 atoms): 118 to 127 s each on 16 vCPUs (AMD EPYC, Intel Xeon).", "LDA relaxation in VASP, 2 runs (20 atoms): 166 to 169 s each on 16 vCPUs (AMD EPYC).", "LDA forces on displaced atoms in VASP, 2 runs (20 atoms): 302 to 443 s each on 16 vCPUs (AMD EPYC, Intel Xeon).", "LDA permittivity and Born charges by perturbation theory in VASP (20 atoms): 447 s on 16 vCPUs (AMD EPYC).", "LDA relaxation under constant forces in VASP (20 atoms): 121 s on 16 vCPUs (Intel Xeon).", "LDA levels on a fine mesh in VASP (20 atoms): 161 s on 16 vCPUs (AMD EPYC).", "HSE06 single point in VASP, 2 runs (20 atoms): 335 to 501 s each on 32 vCPUs (AMD EPYC, Intel Xeon).", "dielectric-dependent hybrid single point in VASP (20 atoms): 280 s on 32 vCPUs (Intel Xeon)."]}